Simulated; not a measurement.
{"material": "amorphous Si₀.₉Ga₀.₁O₁.₄₂N₀.₃₅ on 4H-SiC", "family": "amorphous insulators on GaN and silicon carbide", "design": {"channel": "4H-SiC", "host": "Si", "guest": "Ga", "share": 0.1, "nitrogen": 0.2}, "what": "one periodic stack of amorphous Si₀.₉Ga₀.₁O₁.₄₂N₀.₃₅ and 4H-SiC(0001), with two interfaces", "formula": "Ga4C120H24N16O66Si156", "method": "Quenched from the melt with the learned potential PET-MAD, and partly relaxed in r²SCAN with the channel's inner planes held. The barriers use this stack's line-up, HSE06 edges for the channel, and dielectric-dependent PBE0 edges for the vibrating glass. The channel is two mirrored halves, whose backs are capped with hydrogen and face each other across a gap.", "check_against_measurements": {"summary": "Barriers for holes were compared with 18 photoemission values from three groups, mostly of simple oxides on GaN. A change of insulator within one group's values was 0.63 eV off, against 1.03 eV for predicting no change, but among the metal oxides alone it was hardly better than predicting no change. Barriers for electrons failed the same check (1.6 eV off, no better than no change), and oxynitrides, the interface's own dipole and the other properties are unchecked.", "properties": {"barrier for holes": {"bar": "missed, with an error in a change of 0.63 eV, where 0.5 was allowed and predicting no change gives 1.03", "least_change_taken_as_resolved": "0.65 eV"}}, "failed": {"barrier for electrons": "an error in a change of 1.63 eV, against a bar of 0.50 and 1.60 for predicting no change"}}, "known_limit": "Against 12 measured cases on GaN and SiC, ten of this method's conduction edges were within about 0.8 eV, as often high as low. MgO's was about 3 eV too low, and that of an oxide of Al and Ti 1.5 eV too high. So a change in the barrier for electrons between insulators was no better than predicting none.", "caveats": ["By our own rule, a cell is partly crystallised if its cations' strongest Bragg peak is over half a perfect crystal's. Glassy ones have 0.15 to 0.4 of it, and some lie between.", "The hybrid's gaps of these glasses can miss those of real films by about 2 eV either way. Silica's is 9.9 eV against a measured 8.9 (Afanas'ev and Stesmans, 2000), and MgO's barriers on GaN are 2.3 eV for holes and 0.1 for electrons, against a measured 1.2 and 2.8 (Supardan and colleagues, 2019)."], "against_photoemission": "This very pair wasn't compared. In the check's SiO₂ on 4H-SiC, the insulator's conduction edge over the channel's valence edge is 0.13 eV above one group's measured value, and the barrier for holes is 0.88 eV above one group's measured value. Nitrogen moves the valence edge, and this design may miss by another amount.", "quench_ps": 13.8, "partly_crystallised": false, "strongest_bragg_peak_of_the_cations": 0.197, "barriers_ev": {"electrons": 2.177, "holes": 2.079}, "r2scan_gap_at_one_k_point_ev": 0.025, "largest_force_left_ev_angstrom": 0.566, "structure_from_learned_potential": {"lattice_angstrom": [[9.228, 5.328, 0.0], [-9.228, 5.328, 0.0], [0.0, 0.0, 45.815]], "sites_fractional": [["Si", 0.998, 0.4932, 0.5966], ["Si", 0.1618, 0.8221, 0.6007], ["Si", 0.9958, 0.0004, 0.5969], ["Si", 0.1657, 0.3349, 0.5966], ["Si", 0.3363, 0.6726, 0.5946], ["Si", 0.3203, 0.154, 0.5996], ["Si", 0.4884, 0.5017, 0.6015], ["Si", 0.6629, 0.8372, 0.5997], ["Si", 0.5026, 0.0086, 0.5992], ["Si", 0.6708, 0.3419, 0.6011], ["Si", 0.8273, 0.6663, 0.6001], ["Si", 0.8364, 0.1705, 0.5965], ["C", 0.163, 0.663, 0.5841], ["C", 0.329, 0.9938, 0.5853], ["C", 0.164, 0.1665, 0.5841], ["C", 0.3316, 0.5013, 0.5829], ["C", 0.5019, 0.8416, 0.584], ["C", 0.4942, 0.3317, 0.5889], ["C", 0.6599, 0.6658, 0.5866], ["C", 0.8291, 0.999, 0.5833], ["C", 0.6685, 0.1742, 0.5854], ["C", 0.8337, 0.5035, 0.5849], ["C", 0.998, 0.8315, 0.5861], ["C", 1.0, 0.3325, 0.582], ["Si", 0.1656, 0.6664, 0.5429], ["Si", 0.3323, 0.9984, 0.5438], ["Si", 0.1663, 0.1666, 0.5431], ["Si", 0.3335, 0.4999, 0.5426], ["Si", 0.5013, 0.8357, 0.5431], ["Si", 0.4989, 0.3332, 0.5449], ["Si", 0.6651, 0.6663, 0.5443], ["Si", 0.8322, 0.9994, 0.5429], ["Si", 0.6668, 0.1685, 0.5437], ["Si", 0.8331, 0.5005, 0.5436], ["Si", 0.9996, 0.8326, 0.544], ["Si", 0.0, 0.3331, 0.5421], ["C", 0.1667, 0.5, 0.5296], ["C", 0.3333, 0.8333, 0.5296], ["C", 0.1667, 1.0, 0.5296], ["C", 0.3333, 0.3333, 0.5296], ["C", 0.5, 0.6667, 0.5296], ["C", 0.5, 0.1667, 0.5296], ["C", 0.6667, 0.5, 0.5296], ["C", 0.8333, 0.8333, 0.5296], ["C", 0.6667, 1.0, 0.5296], ["C", 0.8333, 0.3333, 0.5296], ["C", 0.0, 0.6667, 0.5296], ["C", 0.0, 0.1667, 0.5296], ["Si", 0.1667, 0.5, 0.4882], ["Si", 0.3333, 0.8333, 0.4882], ["Si", 0.1667, 1.0, 0.4882], ["Si", 0.3333, 0.3333, 0.4882], ["Si", 0.5, 0.6667, 0.4882], ["Si", 0.5, 0.1667, 0.4882], ["Si", 0.6667, 0.5, 0.4882], ["Si", 0.8333, 0.8333, 0.4882], ["Si", 0.6667, 1.0, 0.4882], ["Si", 0.8333, 0.3333, 0.4882], ["Si", 0.0, 0.6667, 0.4882], ["Si", 0.0, 0.1667, 0.4882], ["C", 0.1667, 0.6667, 0.4745], ["C", 0.3333, 0.0, 0.4745], ["C", 0.1667, 0.1667, 0.4745], ["C", 0.3333, 0.5, 0.4745], ["C", 0.5, 0.8333, 0.4745], ["C", 0.5, 0.3333, 0.4745], ["C", 0.6667, 0.6667, 0.4745], ["C", 0.8333, 0.0, 0.4745], ["C", 0.6667, 0.1667, 0.4745], ["C", 0.8333, 0.5, 0.4745], ["C", 0.0, 0.8333, 0.4745], ["C", 0.0, 0.3333, 0.4745], ["Si", 0.1667, 0.6667, 0.4333], ["Si", 0.3333, 0.0, 0.4333], ["Si", 0.1667, 0.1667, 0.4333], ["Si", 0.3333, 0.5, 0.4333], ["Si", 0.5, 0.8333, 0.4333], ["Si", 0.5, 0.3333, 0.4333], ["Si", 0.6667, 0.6667, 0.4333], ["Si", 0.8333, 0.0, 0.4333], ["Si", 0.6667, 0.1667, 0.4333], ["Si", 0.8333, 0.5, 0.4333], ["Si", 0.0, 0.8333, 0.4333], ["Si", 0.0, 0.3333, 0.4333], ["C", 1.0, 0.5, 0.4197], ["C", 0.1667, 0.8333, 0.4197], ["C", 0.0, 0.0, 0.4197], ["C", 0.1667, 0.3333, 0.4197], ["C", 0.3333, 0.6667, 0.4197], ["C", 0.3333, 0.1667, 0.4197], ["C", 0.5, 0.5, 0.4197], ["C", 0.6667, 0.8333, 0.4197], ["C", 0.5, 1.0, 0.4197], ["C", 0.6667, 0.3333, 0.4197], ["C", 0.8333, 0.6667, 0.4197], ["C", 0.8333, 0.1667, 0.4197], ["Si", 1.0, 0.5, 0.3783], ["Si", 0.1667, 0.8333, 0.3783], ["Si", 0.0, 0.0, 0.3783], ["Si", 0.1667, 0.3333, 0.3783], ["Si", 0.3333, 0.6667, 0.3783], ["Si", 0.3333, 0.1667, 0.3783], ["Si", 0.5, 0.5, 0.3783], ["Si", 0.6667, 0.8333, 0.3783], ["Si", 0.5, 1.0, 0.3783], ["Si", 0.6667, 0.3333, 0.3783], ["Si", 0.8333, 0.6667, 0.3783], ["Si", 0.8333, 0.1667, 0.3783], ["C", 0.1667, 0.6667, 0.3646], ["C", 0.3333, 0.0, 0.3646], ["C", 0.1667, 0.1667, 0.3646], ["C", 0.3333, 0.5, 0.3646], ["C", 0.5, 0.8333, 0.3646], ["C", 0.5, 0.3333, 0.3646], ["C", 0.6667, 0.6667, 0.3646], ["C", 0.8333, 0.0, 0.3646], ["C", 0.6667, 0.1667, 0.3646], ["C", 0.8333, 0.5, 0.3646], ["C", 0.0, 0.8333, 0.3646], ["C", 0.0, 0.3333, 0.3646], ["H", 0.1667, 0.6667, 0.3412], ["H", 0.3333, 0.0, 0.3412], ["H", 0.1667, 0.1667, 0.3412], ["H", 0.3333, 0.5, 0.3412], ["H", 0.5, 0.8333, 0.3412], ["H", 0.5, 0.3333, 0.3412], ["H", 0.6667, 0.6667, 0.3412], ["H", 0.8333, 0.0, 0.3412], ["H", 0.6667, 0.1667, 0.3412], ["H", 0.8333, 0.5, 0.3412], ["H", 0.0, 0.8333, 0.3412], ["H", 0.0, 0.3333, 0.3412], ["Si", 0.0042, 0.5098, 0.9999], ["Si", 0.1837, 0.836, 0.9994], ["Si", 0.0044, 0.9972, 0.9991], ["Si", 0.1626, 0.3392, 0.0009], ["Si", 0.3374, 0.669, 0.006], ["Si", 0.3294, 0.1871, 0.993], ["Si", 0.507, 0.5119, 0.999], ["Si", 0.6699, 0.8403, 0.0024], ["Si", 0.5036, 0.0032, 0.0001], ["Si", 0.6715, 0.3362, 0.9979], ["Si", 0.8345, 0.6754, 0.9991], ["Si", 0.8371, 0.1693, 0.0003], ["C", 0.1695, 0.6685, 0.0158], ["C", 0.3381, 0.0135, 0.0112], ["C", 0.1645, 0.1701, 0.0123], ["C", 0.3354, 0.499, 0.0151], ["C", 0.5037, 0.8398, 0.0166], ["C", 0.5028, 0.3394, 0.0104], ["C", 0.6708, 0.6733, 0.0149], ["C", 0.8399, 0.003, 0.0138], ["C", 0.6694, 0.1699, 0.0133], ["C", 0.8341, 0.5059, 0.0123], ["C", 0.0086, 0.8335, 0.0128], ["C", 0.9985, 0.3403, 0.0143], ["Si", 0.1663, 0.6669, 0.056], ["Si", 0.334, 0.0039, 0.0535], ["Si", 0.1668, 0.1667, 0.054], ["Si", 0.3338, 0.4988, 0.0556], ["Si", 0.501, 0.8351, 0.0563], ["Si", 0.4998, 0.3335, 0.0533], ["Si", 0.6673, 0.6672, 0.0553], ["Si", 0.8349, 0.0005, 0.055], ["Si", 0.6667, 0.1673, 0.0546], ["Si", 0.833, 0.501, 0.0542], ["Si", 0.0018, 0.8331, 0.0544], ["Si", 0.9996, 0.3347, 0.0551], ["C", 0.1667, 0.5, 0.0686], ["C", 0.3333, 0.8333, 0.0686], ["C", 0.1667, 1.0, 0.0686], ["C", 0.3333, 0.3333, 0.0686], ["C", 0.5, 0.6667, 0.0686], ["C", 0.5, 0.1667, 0.0686], ["C", 0.6667, 0.5, 0.0686], ["C", 0.8333, 0.8333, 0.0686], ["C", 0.6667, 1.0, 0.0686], ["C", 0.8333, 0.3333, 0.0686], ["C", 0.0, 0.6667, 0.0686], ["C", 0.0, 0.1667, 0.0686], ["Si", 0.1667, 0.5, 0.1099], ["Si", 0.3333, 0.8333, 0.1099], ["Si", 0.1667, 1.0, 0.1099], ["Si", 0.3333, 0.3333, 0.1099], ["Si", 0.5, 0.6667, 0.1099], ["Si", 0.5, 0.1667, 0.1099], ["Si", 0.6667, 0.5, 0.1099], ["Si", 0.8333, 0.8333, 0.1099], ["Si", 0.6667, 1.0, 0.1099], ["Si", 0.8333, 0.3333, 0.1099], ["Si", 0.0, 0.6667, 0.1099], ["Si", 0.0, 0.1667, 0.1099], ["C", 0.1667, 0.6667, 0.1237], ["C", 0.3333, 0.0, 0.1237], ["C", 0.1667, 0.1667, 0.1237], ["C", 0.3333, 0.5, 0.1237], ["C", 0.5, 0.8333, 0.1237], ["C", 0.5, 0.3333, 0.1237], ["C", 0.6667, 0.6667, 0.1237], ["C", 0.8333, 0.0, 0.1237], ["C", 0.6667, 0.1667, 0.1237], ["C", 0.8333, 0.5, 0.1237], ["C", 0.0, 0.8333, 0.1237], ["C", 0.0, 0.3333, 0.1237], ["Si", 0.1667, 0.6667, 0.1649], ["Si", 0.3333, 0.0, 0.1649], ["Si", 0.1667, 0.1667, 0.1649], ["Si", 0.3333, 0.5, 0.1649], ["Si", 0.5, 0.8333, 0.1649], ["Si", 0.5, 0.3333, 0.1649], ["Si", 0.6667, 0.6667, 0.1649], ["Si", 0.8333, 0.0, 0.1649], ["Si", 0.6667, 0.1667, 0.1649], ["Si", 0.8333, 0.5, 0.1649], ["Si", 0.0, 0.8333, 0.1649], ["Si", 0.0, 0.3333, 0.1649], ["C", 1.0, 0.5, 0.1785], ["C", 0.1667, 0.8333, 0.1785], ["C", 0.0, 0.0, 0.1785], ["C", 0.1667, 0.3333, 0.1785], ["C", 0.3333, 0.6667, 0.1785], ["C", 0.3333, 0.1667, 0.1785], ["C", 0.5, 0.5, 0.1785], ["C", 0.6667, 0.8333, 0.1785], ["C", 0.5, 1.0, 0.1785], ["C", 0.6667, 0.3333, 0.1785], ["C", 0.8333, 0.6667, 0.1785], ["C", 0.8333, 0.1667, 0.1785], ["Si", 1.0, 0.5, 0.2198], ["Si", 0.1667, 0.8333, 0.2198], ["Si", 0.0, 0.0, 0.2198], ["Si", 0.1667, 0.3333, 0.2198], ["Si", 0.3333, 0.6667, 0.2198], ["Si", 0.3333, 0.1667, 0.2198], ["Si", 0.5, 0.5, 0.2198], ["Si", 0.6667, 0.8333, 0.2198], ["Si", 0.5, 1.0, 0.2198], ["Si", 0.6667, 0.3333, 0.2198], ["Si", 0.8333, 0.6667, 0.2198], ["Si", 0.8333, 0.1667, 0.2198], ["C", 0.1667, 0.6667, 0.2336], ["C", 0.3333, 0.0, 0.2336], ["C", 0.1667, 0.1667, 0.2336], ["C", 0.3333, 0.5, 0.2336], ["C", 0.5, 0.8333, 0.2336], ["C", 0.5, 0.3333, 0.2336], ["C", 0.6667, 0.6667, 0.2336], ["C", 0.8333, 0.0, 0.2336], ["C", 0.6667, 0.1667, 0.2336], ["C", 0.8333, 0.5, 0.2336], ["C", 0.0, 0.8333, 0.2336], ["C", 0.0, 0.3333, 0.2336], ["H", 0.1667, 0.6667, 0.2569], ["H", 0.3333, 0.0, 0.2569], ["H", 0.1667, 0.1667, 0.2569], ["H", 0.3333, 0.5, 0.2569], ["H", 0.5, 0.8333, 0.2569], ["H", 0.5, 0.3333, 0.2569], ["H", 0.6667, 0.6667, 0.2569], ["H", 0.8333, 0.0, 0.2569], ["H", 0.6667, 0.1667, 0.2569], ["H", 0.8333, 0.5, 0.2569], ["H", 0.0, 0.8333, 0.2569], ["H", 0.0, 0.3333, 0.2569], ["N", 0.1564, 0.7996, 0.6388], ["Si", 0.1311, 0.0393, 0.7089], ["O", 0.4299, 0.1222, 0.8783], ["O", 0.8962, 0.8928, 0.9119], ["O", 0.8563, 0.1765, 0.7339], ["O", 0.3199, 0.6279, 0.8717], ["O", 0.2231, 0.5012, 0.8238], ["O", 0.9999, 0.4672, 0.6322], ["O", 0.2582, 0.2858, 0.7579], ["O", 0.3435, 0.954, 0.921], ["O", 0.5842, 0.0803, 0.7388], ["N", 0.4434, 0.7516, 0.9241], ["O", 0.5666, 0.8944, 0.7776], ["Si", 0.1937, 0.2862, 0.9386], ["O", 0.312, 0.0355, 0.8308], ["Si", 0.9289, 0.1328, 0.8302], ["O", 0.0539, 0.1782, 0.8052], ["O", 0.5155, 0.0395, 0.6343], ["Si", 0.358, 0.3176, 0.7286], ["O", 0.9318, 0.5627, 0.6724], ["O", 0.1386, 0.3459, 0.9659], ["Si", 0.0214, 0.6022, 0.9322], ["O", 0.0336, 0.7617, 0.9286], ["O", 0.6973, 0.3757, 0.6363], ["Si", 0.0097, 0.3281, 0.6498], ["Si", 0.0496, 0.4615, 0.8259], ["Si", 0.7729, 0.5195, 0.6587], ["O", 0.7106, 0.7661, 0.794], ["O", 0.8084, 0.6529, 0.6358], ["N", 0.5214, 0.5507, 0.9625], ["O", 0.0054, 0.0658, 0.7213], ["Si", 0.6374, 0.857, 0.805], ["Si", 0.4764, 0.1382, 0.8441], ["O", 0.3955, 0.005, 0.7814], ["Ga", 0.7268, 0.2499, 0.8201], ["O", 0.1687, 0.7453, 0.6947], ["O", 0.5787, 0.4922, 0.7898], ["Si", 0.9134, 0.1314, 0.7058], ["O", 0.1377, 0.7918, 0.801], ["Si", 0.1072, 0.6512, 0.6655], ["N", 0.311, 0.2344, 0.9568], ["Si", 0.3097, 0.5881, 0.9093], ["O", 0.864, 0.494, 0.919], ["Si", 0.1724, 0.6649, 0.8749], ["O", 0.9682, 0.0728, 0.8616], ["O", 0.9965, 0.276, 0.6839], ["Si", 0.742, 0.2191, 0.7473], ["Si", 0.5065, 0.6981, 0.9536], ["N", 0.582, 0.3145, 0.8325], ["Si", 0.5069, 0.0468, 0.6699], ["N", 0.9171, 0.287, 0.8338], ["Si", 0.7129, 0.3478, 0.9267], ["O", 0.3578, 0.6771, 0.9711], ["O", 0.7378, 0.2182, 0.9149], ["Si", 0.3831, 0.596, 0.8385], ["O", 0.5887, 0.7028, 0.6874], ["O", 0.5851, 0.0788, 0.8368], ["O", 0.7728, 0.9969, 0.8205], ["O", 0.3462, 0.8287, 0.7391], ["Ga", 0.4655, 0.4005, 0.9347], ["O", 0.2269, 0.819, 0.9659], ["O", 0.4716, 0.5106, 0.8424], ["O", 0.9792, 0.0016, 0.6323], ["Si", 0.1902, 0.7999, 0.7276], ["Si", 0.6359, 0.8567, 0.6737], ["O", 0.0145, 0.5125, 0.7948], ["Si", 0.6015, 0.5878, 0.7096], ["O", 0.2243, 0.8343, 0.8732], ["O", 0.6541, 0.8351, 0.9669], ["N", 0.8669, 0.179, 0.6335], ["O", 0.3514, 0.6787, 0.6298], ["O", 0.2599, 0.2036, 0.7036], ["Si", 0.4998, 0.4039, 0.8189], ["N", 0.0401, 0.5723, 0.8518], ["O", 0.1621, 0.0322, 0.8935], ["Si", 0.7109, 0.6383, 0.7742], ["O", 0.4957, 0.7561, 0.8265], ["Si", 0.017, 0.6548, 0.7815], ["O", 0.2733, 0.1033, 0.6335], ["O", 0.8369, 0.1595, 0.9659], ["N", 0.1547, 0.6041, 0.9109], ["O", 0.8606, 0.6406, 0.7858], ["Si", 0.4743, 0.9494, 0.7593], ["Ga", 0.8929, 0.6394, 0.8489], ["Si", 0.9398, 0.8326, 0.941], ["O", 0.5856, 0.3676, 0.9133], ["O", 0.0167, 0.5348, 0.9647], ["N", 0.1695, 0.3564, 0.6341], ["O", 0.01, 0.9737, 0.9635], ["Si", 0.2007, 0.2022, 0.7893], ["O", 0.7608, 0.3566, 0.7284], ["Si", 0.3015, 0.5238, 0.6459], ["O", 0.4948, 0.2891, 0.7306], ["Si", 0.3723, 0.86, 0.9444], ["O", 0.5239, 0.9124, 0.6815], ["N", 0.6585, 0.4834, 0.688], ["Si", 0.6272, 0.3306, 0.7075], ["Si", 0.016, 0.0442, 0.8936], ["O", 0.6843, 0.3359, 0.9626], ["O", 0.0865, 0.9576, 0.6776], ["O", 0.6097, 0.2034, 0.6844], ["Si", 0.8461, 0.0174, 0.6459], ["O", 0.1932, 0.5497, 0.6694], ["N", 0.681, 0.8705, 0.6364], ["Si", 0.2869, 0.9864, 0.8911], ["O", 0.5046, 0.98, 0.9649], ["O", 0.1669, 0.038, 0.7851], ["Ga", 0.878, 0.1891, 0.9282], ["O", 0.3461, 0.0102, 0.6779], ["O", 0.4499, 0.5102, 0.637], ["Si", 0.2513, 0.9639, 0.7994], ["O", 0.8316, 0.7004, 0.9635], ["N", 0.3142, 0.4359, 0.9179], ["O", 0.425, 0.48, 0.7164], ["N", 0.0409, 0.1813, 0.9174], ["N", 0.7, 0.6534, 0.7389], ["O", 0.0662, 0.6767, 0.7479], ["N", 0.806, 0.9971, 0.6821], ["Si", 0.2109, 0.9657, 0.6563], ["O", 0.7511, 0.2461, 0.7812], ["O", 0.3311, 0.289, 0.8118], ["O", 0.1726, 0.9432, 0.7299]]}, "structure_after_r2scan": {"lattice_angstrom": [[9.228, 5.328, 0.0], [-9.228, 5.328, 0.0], [0.0, 0.0, 45.815]], "sites_fractional": [["Si", 0.0051, 0.5039, 0.5974], ["Si", 0.1603, 0.8259, 0.5984], ["Si", 0.9944, 0.9973, 0.5968], ["Si", 0.1661, 0.3293, 0.595], ["Si", 0.3325, 0.6669, 0.5964], ["Si", 0.3208, 0.1549, 0.5994], ["Si", 0.4911, 0.4999, 0.5998], ["Si", 0.6634, 0.8365, 0.5993], ["Si", 0.5007, 0.0047, 0.5989], ["Si", 0.6696, 0.3385, 0.6003], ["Si", 0.8229, 0.6634, 0.5989], ["Si", 0.8434, 0.1748, 0.6003], ["C", 0.1671, 0.6674, 0.5833], ["C", 0.33, 0.9957, 0.5848], ["C", 0.1623, 0.1609, 0.5831], ["C", 0.3316, 0.4997, 0.5827], ["C", 0.4984, 0.8364, 0.585], ["C", 0.4947, 0.3301, 0.588], ["C", 0.6595, 0.6661, 0.5853], ["C", 0.8302, 0.002, 0.5843], ["C", 0.6709, 0.1715, 0.5866], ["C", 0.8341, 0.5022, 0.585], ["C", 0.9942, 0.8294, 0.5851], ["C", 0.0009, 0.3364, 0.5838], ["Si", 0.1669, 0.6671, 0.5427], ["Si", 0.3326, 0.999, 0.5436], ["Si", 0.1661, 0.1652, 0.5427], ["Si", 0.3337, 0.5003, 0.5425], ["Si", 0.5001, 0.8342, 0.5435], ["Si", 0.4988, 0.3326, 0.5446], ["Si", 0.665, 0.6666, 0.5438], ["Si", 0.8324, 0.0007, 0.5434], ["Si", 0.6683, 0.168, 0.5443], ["Si", 0.8336, 0.5004, 0.5436], ["Si", 0.9986, 0.8323, 0.5435], ["Si", 0.9994, 0.3336, 0.543], ["C", 0.1667, 0.5, 0.5296], ["C", 0.3333, 0.8333, 0.5296], ["C", 0.1667, 1.0, 0.5296], ["C", 0.3333, 0.3333, 0.5296], ["C", 0.5, 0.6667, 0.5296], ["C", 0.5, 0.1667, 0.5296], ["C", 0.6667, 0.5, 0.5296], ["C", 0.8333, 0.8333, 0.5296], ["C", 0.6667, 1.0, 0.5296], ["C", 0.8333, 0.3333, 0.5296], ["C", 0.0, 0.6667, 0.5296], ["C", 0.0, 0.1667, 0.5296], ["Si", 0.1667, 0.5, 0.4882], ["Si", 0.3333, 0.8333, 0.4882], ["Si", 0.1667, 1.0, 0.4882], ["Si", 0.3333, 0.3333, 0.4882], ["Si", 0.5, 0.6667, 0.4882], ["Si", 0.5, 0.1667, 0.4882], ["Si", 0.6667, 0.5, 0.4882], ["Si", 0.8333, 0.8333, 0.4882], ["Si", 0.6667, 1.0, 0.4882], ["Si", 0.8333, 0.3333, 0.4882], ["Si", 0.0, 0.6667, 0.4882], ["Si", 0.0, 0.1667, 0.4882], ["C", 0.1667, 0.6667, 0.4745], ["C", 0.3333, 0.0, 0.4745], ["C", 0.1667, 0.1667, 0.4745], ["C", 0.3333, 0.5, 0.4745], ["C", 0.5, 0.8333, 0.4745], ["C", 0.5, 0.3333, 0.4745], ["C", 0.6667, 0.6667, 0.4745], ["C", 0.8333, 0.0, 0.4745], ["C", 0.6667, 0.1667, 0.4745], ["C", 0.8333, 0.5, 0.4745], ["C", 0.0, 0.8333, 0.4745], ["C", 0.0, 0.3333, 0.4745], ["Si", 0.1667, 0.6667, 0.4333], ["Si", 0.3333, 0.0, 0.4333], ["Si", 0.1667, 0.1667, 0.4333], ["Si", 0.3333, 0.5, 0.4333], ["Si", 0.5, 0.8333, 0.4333], ["Si", 0.5, 0.3333, 0.4333], ["Si", 0.6667, 0.6667, 0.4333], ["Si", 0.8333, 0.0, 0.4333], ["Si", 0.6667, 0.1667, 0.4333], ["Si", 0.8333, 0.5, 0.4333], ["Si", 0.0, 0.8333, 0.4333], ["Si", 0.0, 0.3333, 0.4333], ["C", 1.0, 0.5, 0.4197], ["C", 0.1667, 0.8333, 0.4197], ["C", 0.0, 0.0, 0.4197], ["C", 0.1667, 0.3333, 0.4197], ["C", 0.3333, 0.6667, 0.4197], ["C", 0.3333, 0.1667, 0.4197], ["C", 0.5, 0.5, 0.4197], ["C", 0.6667, 0.8333, 0.4197], ["C", 0.5, 1.0, 0.4197], ["C", 0.6667, 0.3333, 0.4197], ["C", 0.8333, 0.6667, 0.4197], ["C", 0.8333, 0.1667, 0.4197], ["Si", 1.0, 0.5, 0.3783], ["Si", 0.1667, 0.8333, 0.3783], ["Si", 0.0, 0.0, 0.3783], ["Si", 0.1667, 0.3333, 0.3783], ["Si", 0.3333, 0.6667, 0.3783], ["Si", 0.3333, 0.1667, 0.3783], ["Si", 0.5, 0.5, 0.3783], ["Si", 0.6667, 0.8333, 0.3783], ["Si", 0.5, 1.0, 0.3783], ["Si", 0.6667, 0.3333, 0.3783], ["Si", 0.8333, 0.6667, 0.3783], ["Si", 0.8333, 0.1667, 0.3783], ["C", 0.1667, 0.6667, 0.3646], ["C", 0.3333, 0.0, 0.3646], ["C", 0.1667, 0.1667, 0.3646], ["C", 0.3333, 0.5, 0.3646], ["C", 0.5, 0.8333, 0.3646], ["C", 0.5, 0.3333, 0.3646], ["C", 0.6667, 0.6667, 0.3646], ["C", 0.8333, 0.0, 0.3646], ["C", 0.6667, 0.1667, 0.3646], ["C", 0.8333, 0.5, 0.3646], ["C", 0.0, 0.8333, 0.3646], ["C", 0.0, 0.3333, 0.3646], ["H", 0.1667, 0.6667, 0.3412], ["H", 0.3333, 0.0, 0.3412], ["H", 0.1667, 0.1667, 0.3412], ["H", 0.3333, 0.5, 0.3412], ["H", 0.5, 0.8333, 0.3412], ["H", 0.5, 0.3333, 0.3412], ["H", 0.6667, 0.6667, 0.3412], ["H", 0.8333, 0.0, 0.3412], ["H", 0.6667, 0.1667, 0.3412], ["H", 0.8333, 0.5, 0.3412], ["H", 0.0, 0.8333, 0.3412], ["H", 0.0, 0.3333, 0.3412], ["Si", 0.0024, 0.5058, 0.9999], ["Si", 0.1803, 0.8337, 0.9996], ["Si", 0.0029, 0.9937, 0.9989], ["Si", 0.1611, 0.3353, 0.0001], ["Si", 0.336, 0.6686, 0.0051], ["Si", 0.3285, 0.181, 0.9934], ["Si", 0.5055, 0.5082, 0.9989], ["Si", 0.6684, 0.8373, 0.002], ["Si", 0.5021, 0.0007, 0.9997], ["Si", 0.6709, 0.3336, 0.9979], ["Si", 0.8334, 0.6713, 0.9996], ["Si", 0.8359, 0.1667, 0.0001], ["C", 0.1678, 0.6659, 0.0154], ["C", 0.3368, 0.0102, 0.0113], ["C", 0.1635, 0.1672, 0.0121], ["C", 0.3336, 0.498, 0.0141], ["C", 0.5028, 0.8376, 0.0161], ["C", 0.5021, 0.3364, 0.0102], ["C", 0.6693, 0.6706, 0.0146], ["C", 0.8384, 0.0002, 0.0134], ["C", 0.6681, 0.1673, 0.0129], ["C", 0.8331, 0.5027, 0.0124], ["C", 0.0066, 0.831, 0.013], ["C", 0.9982, 0.3374, 0.0139], ["Si", 0.1661, 0.6664, 0.0558], ["Si", 0.334, 0.0034, 0.0536], ["Si", 0.1664, 0.1662, 0.054], ["Si", 0.3334, 0.4988, 0.0551], ["Si", 0.5011, 0.8349, 0.0561], ["Si", 0.4998, 0.3331, 0.0533], ["Si", 0.6671, 0.6669, 0.0552], ["Si", 0.8347, 0.9999, 0.0548], ["Si", 0.6665, 0.1668, 0.0544], ["Si", 0.833, 0.5004, 0.0543], ["Si", 0.0016, 0.8328, 0.0545], ["Si", 0.9996, 0.3343, 0.0549], ["C", 0.1667, 0.5, 0.0686], ["C", 0.3333, 0.8333, 0.0686], ["C", 0.1667, 1.0, 0.0686], ["C", 0.3333, 0.3333, 0.0686], ["C", 0.5, 0.6667, 0.0686], ["C", 0.5, 0.1667, 0.0686], ["C", 0.6667, 0.5, 0.0686], ["C", 0.8333, 0.8333, 0.0686], ["C", 0.6667, 1.0, 0.0686], ["C", 0.8333, 0.3333, 0.0686], ["C", 0.0, 0.6667, 0.0686], ["C", 0.0, 0.1667, 0.0686], ["Si", 0.1667, 0.5, 0.1099], ["Si", 0.3333, 0.8333, 0.1099], ["Si", 0.1667, 1.0, 0.1099], ["Si", 0.3333, 0.3333, 0.1099], ["Si", 0.5, 0.6667, 0.1099], ["Si", 0.5, 0.1667, 0.1099], ["Si", 0.6667, 0.5, 0.1099], ["Si", 0.8333, 0.8333, 0.1099], ["Si", 0.6667, 1.0, 0.1099], ["Si", 0.8333, 0.3333, 0.1099], ["Si", 0.0, 0.6667, 0.1099], ["Si", 0.0, 0.1667, 0.1099], ["C", 0.1667, 0.6667, 0.1237], ["C", 0.3333, 0.0, 0.1237], ["C", 0.1667, 0.1667, 0.1237], ["C", 0.3333, 0.5, 0.1237], ["C", 0.5, 0.8333, 0.1237], ["C", 0.5, 0.3333, 0.1237], ["C", 0.6667, 0.6667, 0.1237], ["C", 0.8333, 0.0, 0.1237], ["C", 0.6667, 0.1667, 0.1237], ["C", 0.8333, 0.5, 0.1237], ["C", 0.0, 0.8333, 0.1237], ["C", 0.0, 0.3333, 0.1237], ["Si", 0.1667, 0.6667, 0.1649], ["Si", 0.3333, 0.0, 0.1649], ["Si", 0.1667, 0.1667, 0.1649], ["Si", 0.3333, 0.5, 0.1649], ["Si", 0.5, 0.8333, 0.1649], ["Si", 0.5, 0.3333, 0.1649], ["Si", 0.6667, 0.6667, 0.1649], ["Si", 0.8333, 0.0, 0.1649], ["Si", 0.6667, 0.1667, 0.1649], ["Si", 0.8333, 0.5, 0.1649], ["Si", 0.0, 0.8333, 0.1649], ["Si", 0.0, 0.3333, 0.1649], ["C", 1.0, 0.5, 0.1785], ["C", 0.1667, 0.8333, 0.1785], ["C", 0.0, 0.0, 0.1785], ["C", 0.1667, 0.3333, 0.1785], ["C", 0.3333, 0.6667, 0.1785], ["C", 0.3333, 0.1667, 0.1785], ["C", 0.5, 0.5, 0.1785], ["C", 0.6667, 0.8333, 0.1785], ["C", 0.5, 1.0, 0.1785], ["C", 0.6667, 0.3333, 0.1785], ["C", 0.8333, 0.6667, 0.1785], ["C", 0.8333, 0.1667, 0.1785], ["Si", 1.0, 0.5, 0.2198], ["Si", 0.1667, 0.8333, 0.2198], ["Si", 0.0, 0.0, 0.2198], ["Si", 0.1667, 0.3333, 0.2198], ["Si", 0.3333, 0.6667, 0.2198], ["Si", 0.3333, 0.1667, 0.2198], ["Si", 0.5, 0.5, 0.2198], ["Si", 0.6667, 0.8333, 0.2198], ["Si", 0.5, 1.0, 0.2198], ["Si", 0.6667, 0.3333, 0.2198], ["Si", 0.8333, 0.6667, 0.2198], ["Si", 0.8333, 0.1667, 0.2198], ["C", 0.1667, 0.6667, 0.2336], ["C", 0.3333, 0.0, 0.2336], ["C", 0.1667, 0.1667, 0.2336], ["C", 0.3333, 0.5, 0.2336], ["C", 0.5, 0.8333, 0.2336], ["C", 0.5, 0.3333, 0.2336], ["C", 0.6667, 0.6667, 0.2336], ["C", 0.8333, 0.0, 0.2336], ["C", 0.6667, 0.1667, 0.2336], ["C", 0.8333, 0.5, 0.2336], ["C", 0.0, 0.8333, 0.2336], ["C", 0.0, 0.3333, 0.2336], ["H", 0.1667, 0.6667, 0.2569], ["H", 0.3333, 0.0, 0.2569], ["H", 0.1667, 0.1667, 0.2569], ["H", 0.3333, 0.5, 0.2569], ["H", 0.5, 0.8333, 0.2569], ["H", 0.5, 0.3333, 0.2569], ["H", 0.6667, 0.6667, 0.2569], ["H", 0.8333, 0.0, 0.2569], ["H", 0.6667, 0.1667, 0.2569], ["H", 0.8333, 0.5, 0.2569], ["H", 0.0, 0.8333, 0.2569], ["H", 0.0, 0.3333, 0.2569], ["N", 0.1436, 0.8065, 0.6362], ["Si", 0.1173, 0.9837, 0.7122], ["O", 0.4132, 0.0853, 0.8748], ["O", 0.8898, 0.875, 0.9121], ["O", 0.8626, 0.148, 0.734], ["O", 0.3106, 0.6039, 0.87], ["O", 0.215, 0.4725, 0.8225], ["O", 0.0317, 0.5185, 0.6331], ["O", 0.2579, 0.2743, 0.7603], ["O", 0.3352, 0.922, 0.9188], ["O", 0.5861, 0.0385, 0.7341], ["N", 0.4434, 0.7342, 0.9222], ["O", 0.5622, 0.8523, 0.7738], ["Si", 0.1912, 0.2709, 0.9382], ["O", 0.3123, 0.996, 0.825], ["Si", 0.9218, 0.0957, 0.8296], ["O", 0.0512, 0.1353, 0.8059], ["O", 0.5079, 0.0262, 0.634], ["Si", 0.3484, 0.2854, 0.7308], ["O", 0.9101, 0.573, 0.6723], ["O", 0.137, 0.3353, 0.9648], ["Si", 0.0177, 0.5888, 0.9318], ["O", 0.0281, 0.7468, 0.9278], ["O", 0.6917, 0.3667, 0.6359], ["Si", 0.0574, 0.2979, 0.658], ["Si", 0.0401, 0.427, 0.8244], ["Si", 0.7524, 0.5097, 0.6573], ["O", 0.7105, 0.7337, 0.792], ["O", 0.7861, 0.6412, 0.6343], ["N", 0.516, 0.5425, 0.9618], ["O", 0.9837, 0.9928, 0.7266], ["Si", 0.6322, 0.8221, 0.8025], ["Si", 0.4673, 0.0993, 0.8416], ["O", 0.3913, 0.9636, 0.7746], ["Ga", 0.7212, 0.2074, 0.8169], ["O", 0.1678, 0.6933, 0.6874], ["O", 0.577, 0.4604, 0.7894], ["Si", 0.9122, 0.0752, 0.7093], ["O", 0.1325, 0.7584, 0.7933], ["Si", 0.0711, 0.6494, 0.6576], ["N", 0.31, 0.2231, 0.9564], ["Si", 0.3079, 0.5715, 0.909], ["O", 0.8605, 0.4821, 0.9167], ["Si", 0.1617, 0.6368, 0.8741], ["O", 0.9565, 0.0418, 0.8614], ["O", 0.0278, 0.2036, 0.6874], ["Si", 0.7373, 0.1822, 0.7443], ["Si", 0.5075, 0.6917, 0.9524], ["N", 0.5812, 0.283, 0.8313], ["Si", 0.4946, 0.0248, 0.6692], ["N", 0.9102, 0.2507, 0.8308], ["Si", 0.7092, 0.3346, 0.9269], ["O", 0.3587, 0.6858, 0.9694], ["O", 0.7375, 0.2081, 0.9143], ["Si", 0.3746, 0.5671, 0.8376], ["O", 0.5631, 0.6737, 0.6859], ["O", 0.5778, 0.0423, 0.8344], ["O", 0.7661, 0.9629, 0.8181], ["O", 0.3472, 0.7803, 0.7331], ["Ga", 0.4633, 0.3887, 0.935], ["O", 0.2197, 0.817, 0.9657], ["O", 0.463, 0.4804, 0.8412], ["O", 0.9775, 0.9915, 0.6325], ["Si", 0.1851, 0.7361, 0.7217], ["Si", 0.6259, 0.8342, 0.6727], ["O", 0.9996, 0.4772, 0.794], ["Si", 0.5711, 0.5542, 0.7072], ["O", 0.2037, 0.8032, 0.871], ["O", 0.6521, 0.8293, 0.9661], ["N", 0.8882, 0.1837, 0.6383], ["O", 0.332, 0.6518, 0.6322], ["O", 0.2477, 0.1486, 0.7108], ["Si", 0.496, 0.3747, 0.8188], ["N", 0.0249, 0.5287, 0.8522], ["O", 0.1547, 0.0088, 0.8928], ["Si", 0.7042, 0.6035, 0.7724], ["O", 0.4895, 0.722, 0.8237], ["Si", 0.0129, 0.614, 0.7759], ["O", 0.2779, 0.1085, 0.634], ["O", 0.8356, 0.1572, 0.9656], ["N", 0.1491, 0.584, 0.9102], ["O", 0.8575, 0.606, 0.7762], ["Si", 0.4714, 0.9048, 0.7538], ["Ga", 0.8354, 0.5111, 0.8592], ["Si", 0.9379, 0.8203, 0.9416], ["O", 0.581, 0.3518, 0.9127], ["O", 0.0117, 0.5244, 0.9641], ["N", 0.1826, 0.3327, 0.6314], ["O", 0.0087, 0.9642, 0.9632], ["Si", 0.1996, 0.1716, 0.7894], ["O", 0.7555, 0.3216, 0.7257], ["Si", 0.3053, 0.4974, 0.6459], ["O", 0.4965, 0.2745, 0.7322], ["Si", 0.3653, 0.8437, 0.9458], ["O", 0.5168, 0.8934, 0.6801], ["N", 0.64, 0.4593, 0.6877], ["Si", 0.6189, 0.3069, 0.7073], ["Si", 0.0098, 0.0239, 0.8939], ["O", 0.6843, 0.3322, 0.9623], ["O", 0.0793, 0.9405, 0.6781], ["O", 0.5925, 0.1835, 0.6831], ["Si", 0.8474, 0.0081, 0.648], ["O", 0.1847, 0.4637, 0.6723], ["N", 0.6814, 0.8662, 0.6363], ["Si", 0.2727, 0.9545, 0.89], ["O", 0.4986, 0.9761, 0.9641], ["O", 0.1772, 0.0163, 0.7797], ["Ga", 0.8758, 0.175, 0.9282], ["O", 0.3328, 0.9844, 0.6773], ["O", 0.4614, 0.5059, 0.6358], ["Si", 0.251, 0.9291, 0.7932], ["O", 0.8295, 0.6897, 0.9637], ["N", 0.3101, 0.4172, 0.9163], ["O", 0.3996, 0.4386, 0.7143], ["N", 0.0372, 0.1651, 0.9166], ["N", 0.6699, 0.6192, 0.7374], ["O", 0.0685, 0.6095, 0.7431], ["N", 0.7964, 0.9614, 0.6837], ["Si", 0.206, 0.9662, 0.6554], ["O", 0.7334, 0.2076, 0.7781], ["O", 0.3299, 0.2521, 0.8124], ["O", 0.1537, 0.8694, 0.7274]]}, "definitions": "The barrier for holes is the channel's valence edge less the insulator's, and that for electrons is the insulator's conduction edge less the channel's. By our own rule, the glass's valence edge passes over one filled level for every 20 anions, which in oxides usually puts it 0.2 to 0.7 eV under the highest, and with nitrogen can put it further. Its conduction edge passes over up to as many empty levels that are spread over fewer than ten atoms.", "run_times": ["r²SCAN and HSE06 on the channel's crystal (8 atoms): 8 s on 16 vCPUs (Intel Xeon).", "melt, quench and vibrations of the glass with PET-MAD, 6 runs (119 atoms): 2,761 to 3,071 s each on 4 vCPUs (AMD EPYC).", "r²SCAN relaxation of the glass in the DFT code, 5 runs (119 atoms): 201 to 391 s each on 16 vCPUs (Intel Xeon).", "levels of the glass in the DFT code, once with HSE06 and twice with dielectric-dependent PBE0, 5 runs (119 atoms): 186 to 902 s each on 16 vCPUs (AMD EPYC, Intel Xeon).", "r²SCAN relaxation of the glass in the DFT code, with no result: 1,004 s on 16 vCPUs (Intel Xeon).", "melt and quench of the insulator on the channel with PET-MAD, 10 runs (290 atoms): 776 to 1,703 s each on 16 vCPUs (AMD EPYC, Intel Xeon).", "r²SCAN relaxation of the stack in the DFT code, 10 runs (386 atoms): 188 to 549 s each on 16 vCPUs (Intel Xeon)."]}